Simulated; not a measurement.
{"formula": "MnCrNbO6", "space_group": "P4_2nm", "property": "band gap", "method": {"name": "HSE06, without phonons or spin–orbit coupling", "program": "dft", "known_error": "In our tests on 44 magnetic insulators of 3d metals, HSE06 missed the measured gap, mostly an edge of absorption, by 0.7 eV on average, and was usually too wide."}, "notes": ["Whether the gap is direct is judged in the zone of the magnetic cell, which is twice as large as the crystal's primitive cell and folds its bands.", "The remaining notes are on the crystal's structure and ground state.", "r²SCAN+U can choose the wrong magnetic order, or give one to a crystal that really has none."], "values": {"band_gap_eV": 2.46, "gap_type": "indirect, but nearly direct", "least_direct_gap_eV": 2.48, "sizes_of_the_largest_moments_within_atomic_spheres_μB": {"Mn": 2.64, "Cr": 2.4}}, "structure": {"cell": {"a": 4.575, "c": 8.883}, "sites": [["Mn", "2a", 0, 0, 0], ["Cr", "2a", 0, 0, 0.3325], ["Nb", "2a", 0, 0, 0.6636], ["O", "4c", 0.1903, 0.1903, 0.1621], ["O", "4c", 0.1929, 0.1929, 0.8381], ["O", "4c", 0.2043, 0.2043, 0.5026]], "relaxed_in": "r²SCAN+U (U = 1.7 eV on Mn and 1 eV on Cr)", "starting_structure": "a calculated one from the Alexandria database"}, "ground_state": {"method": "r²SCAN+U", "program": "dft", "energy_above_hull_meV_per_atom": 10, "band_gap_eV": 1.25, "magnetic_order": "antiferromagnetic"}, "run_times": {"this_property": ["HSE06 single point with band energies (36 atoms, 32 k-points, bands at 3 k-points, spin-polarised): 1.8 min on 32 vCPUs (AMD EPYC)."]}}